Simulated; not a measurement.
{"fragment": "H2", "formula": "H2", "covered_by": "O*, 12 in the cell, or 8.9 a nm²", "face": "Ru(10-15)", "about": "Part of a network of reactions for the thermal atomic layer deposition of Ru on itself. The slab was cut from the crystal at rev-vdW-DF2's lattice (a = 2.711, c = 4.276 Å), and is 7.2 Å thick, with its lowest 50% of atoms held. It has narrow (0001) terraces, between steps of both close-packed sorts. In rev-vdW-DF2's tests of this slab with Cl, CO and an adatom, a finer k-mesh than the energies' moved an energy of adsorption by up to 0.01 eV (0.6%), a wider cell (where the site was the same) by 0.01 eV (0.6%), and more held layers by 0.13 eV (7.0%), where the percentages are of those energies' mean size.", "method": "Plane-wave PAW DFT in our DFT code. rev-vdW-DF2 made the structures and vibrations, from starts that learned potentials proposed, and r²SCAN+rVV10, optB88-vdW and RPBE are single points on those structures. optB88-vdW is close kin to rev-vdW-DF2, so their agreement shows little. RPBE has no dispersion, so it binds large fragments too weakly, to the slab and to each other. A star marks what is adsorbed. Energies are electronic, with no zero-point energy unless they say so. PET-MAD ran with D3 dispersion. The slab is Ru80, with its lowest 40 atoms held, in a cell of 1.35 nm² by 25 Å, with a dipole correction. Its k-mesh is 2×2 shifted for structures and 3×3 for energies, which are extrapolated from a Gaussian smearing of 0.2 eV. Each energy had a search for lower electronic states. rev-vdW-DF2's also tested for a magnet, and the other methods have spin only where it found one. In a bond or a structure the slab's atoms are marked (s) and the layer's (l), and z is from the slab's highest atom under the layer alone. Atoms count as bonded within 1.22 times the sum of their covalent radii plus 0.1 Å, and hollows of different stacking aren't told apart. Wavenumbers are with the slab held still, so by the reduced mass the stretch of a bond to one of its atoms is too low, by up to about half where that atom is much the lighter. The layer is held still too, so the stretch of a heavy atom's bond to one of its light atoms can be several times too low. The layer's copies are spectators, and whatever the equation names is added to them. Every structure has that same count, which stay whole on the slab but are arranged anew, and its energy is taken against the layer alone, as its own search arranged it, which needn't be the lowest way. What is added can squeeze the spectators into the rest of a small cell, which can cost more than on a wide face at this coverage. Only a metal atom that is added, bare or in a complex, may bond to spectators, and not if one of its ligands is their like. Any other bond to one counts as another species, and so as another step. Whether such a layer would form, or last at a process's temperature, isn't tested here.", "the_layer_alone_in_rev-vdW-DF2": {"copies_by_their_bonds": {"O to 3 Ru": 8, "O to 2 Ru": 4}}, "known_errors": ["Against 9 binding energies of H, O and small molecules on Ru, Rh and Ir, derived from measurements, the mean absolute error was 0.33 eV (29% of the mean size) in rev-vdW-DF2, 0.49 (43%) in r²SCAN+rVV10, 0.33 (29%) in optB88-vdW and 0.29 (25%) in RPBE. In rev-vdW-DF2, all of them were too strong. RPBE's error is mostly that of NH₃ and two alkanes, which it binds too weakly or not at all. In rev-vdW-DF2, 7 differences between them of over 0.2 eV (0.61 on average) were 25% off, and 100% had the right sign. So rev-vdW-DF2 missed our pass mark (0.2 eV and 25%, with differences under 50% off and 85% right in sign). Trends between faces are barely tested. No measured case had a halogen, a precursor or a large ligand, or was on Mo or a compound.", "That check is of clean faces. Among spectators only two values were checked, water's binding among O on Ru and CO's barrier to burning among O on Rh (with 0.44 of a layer, against the measured 0.5), and the mean absolute error was 0.18 eV (20% of the mean size) in rev-vdW-DF2, 0.33 (37%) in r²SCAN+rVV10, 0.18 (21%) in optB88-vdW and 0.27 (30%) in RPBE. These are too few for a pass.", "A lower arrangement may exist. A fragment that is no step's reactant has seldom had such a start.", "Of 161 random states and tops on covered faces, a search twice as long from another seed found one lower by over 0.1 eV for 29 (18%), by 1.12 eV at most, and only a higher one for 25. It found one for 1 of the 2 that had none.", "In 14 random cases with no spin in the narrower cells, VASP's r²SCAN+rVV10 gave the saddles' heights over their two ends within 0.008 eV of this program's on average (1.0% of their mean size), and 0.04 eV at worst."], "search": "The learned potential PET-MAD relaxed 56 starts, and then 32 changes to the lowest. The starts brought the free molecule down onto the layer or into a hole in it, or took its poses from the clean face, so a lower form may lie behind a barrier. Another learned potential relaxed the lowest again. DFT relaxed 6 of the proposed structures.", "reaction": "H2(g) → H2*", "its_energy_eV": {"covered": {"rev-vdW-DF2": -0.21, "r²SCAN+rVV10": -0.34, "optB88-vdW": -0.18, "RPBE": 0.07, "range": "0.41 eV, 205% of their mean size (0.16 eV without RPBE)", "signs": "differ, but only by RPBE's"}, "clean": {"rev-vdW-DF2": -0.61, "r²SCAN+rVV10": -0.76, "optB88-vdW": -0.55, "RPBE": -0.41}}, "rise_from_the_clean_face_eV": {"rev-vdW-DF2": 0.4, "r²SCAN+rVV10": 0.42, "optB88-vdW": 0.37, "RPBE": 0.48, "range": "0.11 eV, 26% of their mean size (0.05 eV without RPBE)", "signs": "agree"}, "entrance": "PET-MAD pressed the molecule through the layer onto the slab and lifted it off in several ways, and DFT relaxed only the highest point of the lowest one or two, with the height of its centre held and springs that keep its bonds from stretching far, which can raise it. A point whose layer then moved by over 0.8 Å is passed over, so the easiest way in may be lower. It lay 3.1 Å from the slab, and at -0.07 eV against the free molecule in rev-vdW-DF2. So no clear barrier over the gas was seen, but the potential may hide one further in.", "in_rev-vdW-DF2": {"bonded": "H to 1 Ru (×2)", "bonded_on_the_clean_face": "H to 1 Ru (×2)", "bonds_to_the_slab_Å": {"H1–Ru(s)": [1.88], "H2–Ru(s)": [1.88]}, "own_bonds_Å": {"H1–H2": 0.82}, "bader_charge_e": 0.06, "bader_charges_e": {"H1": 0.02, "H2": 0.04}, "work_function_eV": {"the_layer_alone": 6.38, "with_it": 6.22}, "wavenumbers_cm-1": "126 395 426 658 1255 3295", "to_the_nearest_spectators_Å": ["H2–O(l) 2.39", "H1–O(l) 2.53", "H1–O(l) 2.59"], "structure_Å": "H1 0.00 0.00 1.40; H2 -0.17 0.80 1.31; Ru(s) 1.02 0.48 -0.11; O(l) -1.95 1.53 -0.11; O(l) -1.66 -1.18 -0.12; O(l) 2.38 -0.76 0.70"}, "doubts": ["Some of these results are doubtful; see the notes after them."], "notes_on_the_results": {"doubts": ["On PET-MAD 29 of 40 starts of H2* on the clean face broke up, so it may split as it lands. Its state is only the lowest that stayed whole."]}, "run_times": ["a search for a fragment's layers with the learned potential PET-MAD (112 atoms): 3,385 s on 16 vCPUs (AMD EPYC).", "anneals by molecular dynamics, and relaxations with a learned potential, and not DFT (92 atoms): 122 s on one shared H100.", "relaxations with a learned potential, and not DFT, 2 runs (92 to 94 atoms): 2 s each on one shared H100.", "rev-vdW-DF2 relaxation of a slab in our DFT code, 10 runs (92 to 94 atoms): 61 to 1,167 s each on 16 vCPUs (AMD EPYC, Intel Xeon).", "rev-vdW-DF2 single point on a slab in our DFT code, with a search for lower electronic states, 7 runs (92 to 94 atoms): 26 to 1,300 s each on 16 vCPUs (AMD EPYC, Intel Xeon).", "a search for a fragment's poses with the learned potential PET-MAD (82 atoms): 436 s on 16 vCPUs (Intel Xeon).", "a search for a fragment's poses among spectators with the learned potential PET-MAD (94 atoms): 485 s on 16 vCPUs (AMD EPYC).", "r²SCAN+rVV10 single point on a slab in our DFT code, with a search for lower electronic states, 4 runs (92 to 94 atoms): 157 to 371 s each on 16 vCPUs (AMD EPYC).", "optB88-vdW single point on a slab in our DFT code, with a search for lower electronic states, 4 runs (92 to 94 atoms): 73 to 192 s each on 16 vCPUs (AMD EPYC, Intel Xeon).", "RPBE single point on a slab in our DFT code, with a search for lower electronic states, 4 runs (92 to 94 atoms): 75 to 131 s each on 16 vCPUs (AMD EPYC, Intel Xeon).", "rev-vdW-DF2 force constants of an adsorbate by finite differences in our DFT code (94 atoms): 358 s on 16 vCPUs (AMD EPYC).", "rev-vdW-DF2 relaxation with a molecule's height held in our DFT code, with the learned potential PET-MAD choosing the steps, 2 runs (94 atoms): 129 to 169 s each on 16 vCPUs (AMD EPYC, Intel Xeon)."]}